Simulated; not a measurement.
{"formula": "Na4Al3Ge3O12Cl", "space_group": "P-43n", "property": "Bader charges", "method": {"name": "r²SCAN, with Bader's analysis of the density", "program": "our DFT code", "known_error": "In our tests on over 100 crystals, our DFT code's and VASP's mean charges of an element differed by 0.01 e in the median, and by about 0.3 e at most, in perchlorates, where our DFT code's match a calculation with all the electrons."}, "notes": ["A Bader charge is not an oxidation state: in a salt it's usually smaller, and in an alloy it also counts how the atoms share the space.", "Our own script averages the atoms' charges, and gives any maximum of the density on a bond between two like atoms of a non-metal or metalloid to those atoms.", "The remaining notes are on the crystal's structure and ground state.", "The gap in r²SCAN is typically 20 to 30% too narrow, by our tests."], "structure": {"cell": {"a": 9.031}, "sites": [["Na", "8e", 0.1729, 0.1729, 0.1729], ["Al", "6c", 0.25, 0.5, 0], ["Ge", "6d", 0.25, 0, 0.5], ["O", "24i", 0.0746, 0.3572, 0.6434], ["Cl", "2a", 0, 0, 0]], "relaxed_in": "r²SCAN", "starting_structure": "a measured one from the Crystallography Open Database"}, "values": {"mean_charges_e": {"Na": 0.89, "Al": 2.57, "Ge": 2.51, "O": -1.5, "Cl": -0.88}, "mean_basin_volumes_Å3": {"Na": 9.6, "Al": 3.6, "Ge": 8.0, "O": 19.6, "Cl": 45.7}}, "ground_state": {"method": "r²SCAN", "program": "our DFT code", "energy_above_hull_meV_per_atom": 0, "magnetic_order": "none"}, "notes_on_the_results": {"notes": ["The basins leave out 4% of the cell, where the density is under 0.001 electrons per bohr³."]}, "run_times": {"this_property": ["Our DFT code, r²SCAN single point with Bader charges (46 atoms, 54 k-points): 21 s on 16 vCPUs (AMD EPYC)."]}}